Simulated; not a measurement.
{"formula": "Ag2Al2Te3Se", "space_group": "C2", "property": "point defect", "of": {"defect": "F on Te's site", "site": ["Te", "2a", 0, 0.7102, 0]}, "method": {"name": "HSE06 supercell at one k-point, with the atoms held where r²SCAN+rVV10 left them after a search in PBEsol, and corrected for its size", "program": "VASP 6.6.1, with our DFT code for the band gap and the permittivities, and pydefect 0.10.1 for the correction", "known_error": "Twenty donors' levels were 0.13 eV from measured ones on average, but the eight deeper than 0.1 eV were 0.3 off and the worst 1.2."}, "notes": ["Charges from +1 to −1 were calculated, in a supercell of 48 atoms whose images lie 11.6 Å apart. There, at one mean-value k-point, away from Γ, VASP relaxed twelve defect structures with PBEsol, and then, with r²SCAN+rVV10, the best at each charge that the defect held. A relaxation stops, often at its first step in the second functional, once it is predicted to gain under 4 meV more in the first or 8 meV in the second, and that gain is counted. One that runs out of steps may have up to 50 meV left. The size correction (after Kumagai and Oba) uses a static permittivity of 9.1 to 9.4 by axis. Of two sites it is on the one that is lowest at a charge of +1, by 0.16 eV in PBEsol. Its other charges were started only there, and on another site its levels may differ.", "Only the nearest neighbours are listed, so longer bonds may be left out.", "The remaining notes are on the crystal's structure and ground state.", "r²SCAN+rVV10 puts Cu's and Ag's filled d levels too high, so such a compound's gap is typically 0.6 to 1.1 eV too narrow, and can close.", "With spin–orbit coupling a gap in r²SCAN+rVV10 is usually too narrow, so it needn't be nearer the real one than the gap without."], "structure": {"cell": {"a": 13.175, "b": 6.289, "c": 6.218, "beta": 117.11}, "sites": [["Ag", "4c", 0.1188, 0, 0.8582], ["Al", "4c", 0.1205, 0.4774, 0.3822], ["Te", "2a", 0, 0.7102, 0], ["Te", "4c", 0.25, 0.7346, 0.7307], ["Se", "2b", 0, 0.27, 0.5]], "relaxed_in": "r²SCAN+rVV10", "starting_structure": "a calculated one from the Open Quantum Materials Database"}, "values": {"host_band_gap_eV": 2.07, "stable_charges": [1, -1], "transition_levels": [{"charges": "+1/-1", "above_valence_band_eV": 1.26, "below_conduction_band_eV": 0.8}]}, "ground_state": {"method": "r²SCAN+rVV10", "program": "our DFT code", "energy_above_hull_meV_per_atom": 15, "magnetic_order": "none"}, "notes_on_the_results": {"notes": ["VASP then ran HSE06 on four of the defect's structures and on the perfect cell, with the atoms held. Those are the states that were stable in r²SCAN or might become so, and the hybrid hasn't tested any other charge. The valence-band top is the perfect cell's highest level, moved by r²SCAN's step from its k-point to the true top, and the gap of 2.1 eV is HSE06's by our DFT code. These values leave out spin–orbit coupling, which narrows the ground state's gap by 0.13 eV.", "As the Fermi level rises through the gap, the defect's charge goes from +1 to −1. (+1/−1) lies 1.26 eV above the valence-band top and 0.80 eV below the conduction-band bottom. It takes more than one electron at once (negative U), and there the charge 0 lies 0.42 eV higher.", "Counting from the valence-band top, the study from r²SCAN+rVV10's energies, in the same gap, has (+1/−1) at 1.07 eV.", "At a charge of +1, it has 2 Al at 1.87 Å, where Te had 2 Al at 2.62 Å and 2 Ag at 2.79 Å (of which 2 Ag are now 4.17 Å away), and lies 1.1 Å off the site. At a charge of −1, it has 2 Al at 1.77 to 1.97 Å, where Te had 2 Al at 2.62 Å and 2 Ag at 2.79 Å (of which 2 Ag are now 3.12 to 3.28 Å away), and lies 1.6 Å off the site, and one Ag atom has moved 1.3 Å towards the defect's site."]}, "run_times": {"this_property": ["Our DFT code, r²SCAN single point, 2 runs (8 atoms): 12 s (48 k-points) and 15 s (180 k-points) on 4 vCPUs (AMD EPYC).", "Our DFT code, r²SCAN single point with band energies, 3 runs (8 atoms): from 7 s (48 k-points, bands at 5 k-points) to 23 s (75 k-points, bands at 4 k-points) on 4 vCPUs, summing to 46 s.", "Our DFT code, HSE06 single point with band energies (8 atoms, 50 k-points, bands at 3 k-points): 1.7 min on 16 vCPUs (AMD EPYC).", "Our DFT code, r²SCAN DFPT Γ-point phonons, permittivity and Born charges with their ground state (8 atoms, 72 k-points, 6×6×6 k-mesh for the density and further k-points of its own for the field's response): 6 s on one H100 GPU.", "pydefect, finite-size charge corrections, 17 runs: 2 to 4 s each on 4 vCPUs (AMD EPYC), summing to 42 s.", "Its runs, timed or not, include those on the perfect crystal, and the semilocal search for the defect's structures."]}}